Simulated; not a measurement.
{"formula": "Zr2RuGe2", "space_group": "C2/m", "property": "plasma frequency and Fermi velocity", "method": {"name": "r²SCAN", "program": "The DFT code and BoltzTraP2 26.3.1", "known_error": "In our tests on 28 metals, its plasma frequencies missed the measured ones by 13% in the median and were mostly too high, most of all in the magnets Fe and FeSn, at 1.7 and 2.6 times the measured."}, "notes": ["BoltzTraP2 interpolated the bands from 884 irreducible k-points. The sums over the Fermi surface are at 300 K, without spin–orbit coupling. The plasma frequency is Drude's, unscreened. All electrons are taken to have one mean free path λ, which isn't calculated. Correlations that make electrons heavier are left out."], "values": {"plasma_frequency_eV": 2.58, "rms_fermi_velocity_1e5_m_per_s": 3.61, "resistivity_times_mean_free_path_1e-16_ohm_m2": 28.2, "lowest_plasma_frequency_eV": 2.36, "highest_plasma_frequency_eV": 2.84, "resistivity_times_mean_free_path_along_best_axis_1e-16_ohm_m2": 26.0, "resistivity_times_mean_free_path_along_worst_axis_1e-16_ohm_m2": 32.7}, "structure": {"cell": {"a": 10.194, "b": 4.093, "c": 9.69, "beta": 118.06}, "sites": [["Zr", "4i", 0.0021, 0, 0.326], ["Zr", "4i", 0.1822, 0, 0.1], ["Ru", "4i", 0.2786, 0, 0.627], ["Ge", "4i", 0.3578, 0, 0.4216], ["Ge", "4i", 0.4766, 0, 0.1224]], "relaxed_in": "r²SCAN", "starting_structure": "a calculated one from the Alexandria database"}, "ground_state": {"method": "r²SCAN", "program": "dft", "energy_above_hull_meV_per_atom": 60, "magnetic_order": "none"}, "notes_on_the_results": {"notes": ["The plasma frequency is 2.84 eV at 11° from the normal to the bc plane, 2.51 along b and 2.36 at 11° from c, with a root mean square of 2.58. On their own k-mesh, these sums have 0.35 states per eV and atom at the Fermi level.", "The resistivity times λ is 26.0 × 10⁻¹⁶ Ω m² at 6° from a, 27.0 along b and 32.7 at 6° from the normal to the ab plane, with a harmonic mean of 28.2."]}, "run_times": {"this_property": ["r²SCAN single point with band energies, 5 runs (10 atoms, 288 k-points): from 12 s to 30 s (both of those: bands at 320 k-points) on 16 vCPUs, summing to 1.8 min.", "BoltzTraP2, band interpolation and Boltzmann transport, 3 runs (10 atoms, 6 bands): from 3 s (134 irreducible k-points) to 5 s (884 irreducible k-points) on 4 vCPUs (Intel Xeon), summing to 11 s.", "Together these used 30 vCPU-minutes."]}}